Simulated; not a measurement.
{"formula": "Ca6MgCu2", "space_group": "Immm", "property": "Bader charges", "method": {"name": "r²SCAN, with Bader's analysis of the density", "program": "our DFT code", "known_error": "In our tests on over 100 crystals, our DFT code's and VASP's mean charges of an element differed by 0.01 e in the median, and by about 0.3 e at most, in perchlorates, where our DFT code's match a calculation with all the electrons."}, "notes": ["Sites are numbered by element in the order of the structure's list, and are given only where an element's atoms differ by 0.05 e or more.", "A Bader charge is not an oxidation state: in a salt it's usually smaller, and in an alloy it also counts how the atoms share the space.", "Our own script averages the atoms' charges, and gives any maximum of the density on a bond between two like atoms of a non-metal or metalloid to those atoms.", "Electrons between the atoms, as in an electride, count as an atom's unless the density has a maximum there."], "structure": {"cell": {"a": 9.904, "b": 10.198, "c": 11.12}, "sites": [["Ca", "8l", 0, 0.196, 0.2438], ["Ca", "8m", 0.3178, 0, 0.3339], ["Ca", "8n", 0.2909, 0.1818, 0], ["Mg", "2a", 0, 0, 0], ["Mg", "2c", 0.5, 0.5, 0], ["Cu", "4g", 0, 0.3077, 0], ["Cu", "4j", 0.5, 0, 0.1127]], "relaxed_in": "r²SCAN", "starting_structure": "a calculated one from the Alexandria database"}, "values": {"mean_charges_e": {"Ca": 1.11, "Mg": -2.06, "Cu": -2.31}, "charges_of_unlike_sites_e": {"Ca1": 1.02, "Ca2": 1.14, "Ca3": 1.18, "Mg1": -1.02, "Mg2": -3.1, "Cu1": -2.51, "Cu2": -2.11}, "mean_basin_volumes_Å3": {"Ca": 20.6, "Mg": 62.5, "Cu": 47.2}}, "ground_state": {"method": "r²SCAN", "program": "our DFT code", "energy_above_hull_meV_per_atom": 28, "magnetic_order": "none"}, "run_times": {"this_property": ["Our DFT code, r²SCAN single point with Bader charges (18 atoms, 192 k-points): 19 s on 16 vCPUs (AMD EPYC)."]}}